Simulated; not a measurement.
{"formula": "SrO", "space_group": "Fm-3m", "property": "the band gap in LAK, TASK, mTASK or HLE17, semilocal stand-ins for a hybrid", "method": {"name": "a meta-GGA made for gaps, starting from the crystal as relaxed in r²SCAN", "program": "VASP 6.6.1", "settings": {"functional": "LAK"}, "run_in": "LAK", "in_general": "Each meta-GGA is self-consistent on the ground state's structure and magnetic order, without spin–orbit coupling. In our tests against measured gaps, mean errors for s–p semiconductors and wide-gap insulators were: TASK +0.1 and −0.5 eV, mTASK +0.4 and +0.5, LAK −0.2 and −2.4, HLE17 −0.3 and −1.7, and r²SCAN −0.6 and −2.5. All were low for oxides with empty d shells, and TASK averaged −0.7 in oxides and fluorides. VASP gives the levels, and our own scripts find the band edges. Any check in GPAW calls Libxc through a wrapper of our own for LAK and HLE17, and makes some of its PAW files afresh."}, "structure": {"cell": {"a": 5.16}, "sites": [["Sr", "4a", 0, 0, 0], ["O", "4b", 0.5, 0.5, 0.5]], "relaxed_in": "r²SCAN", "starting_structure": "a measured one from the Crystallography Open Database"}, "values": {"band_gap_in_LAK_in_eV": 3.85, "excess_of_the_least_direct_gap_over_the_band_gap_in_LAK_in_eV": 0.09}, "notes_on_the_results": {"notes": ["Band gap in LAK, by VASP, on the structure that r²SCAN gave: 3.85 eV, indirect, from Γ to X. The least direct gap is 3.94 eV, at X.", "Band gap in r²SCAN itself, by our DFT code in the ground state: 3.80 eV, indirect, from Γ to X."]}, "run_times": {"this_calculation": ["VASP, LAK ground state and band-edge search (2 atoms, 7×7×7 k-mesh): 28 s on 16 vCPUs (AMD EPYC)."]}}